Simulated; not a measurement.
{"formula": "C15H13NO4", "space_group": "P-1", "property": "relaxed structure and formation energy", "method": {"name": "r²SCAN+rVV10", "program": "dft", "known_error": "On molecular and organic crystals with hydrogen in our tests, none with a Hubbard U, it put 14 formation energies 0.1 eV per atom below their measured enthalpies, and made volumes 5% too small, on average. Its competing phases and elements may have used any of our builds. Put on one zero, their energies agreed within 0.13 meV per atom in nine of ten, but about one magnetic run in fifty ended in another state."}, "notes": ["The hull is built from a list of measured and predicted phases of these elements, in the same method. Most of those were relaxed by a learned potential and then loosely by DFT, which in a few left the potential's cell as it was.", "The formation energy leaves out zero-point energy, which matters with so much hydrogen, and in our tests those of compounds rich in N–H bonds lay 0.06 to 0.19 eV per atom below their measured enthalpies.", "The cohesive energy is relative to free atoms, and not to free molecules.", "An organic compound can lie far above the hull and still keep, since its bonds change only over high barriers.", "The groups are judged by their atoms' distances, and leave out bonds to metals.", "A label such as C1 counts that element's sites, in the structure's order.", "The formation energy is relative to graphite, H₂ molecules, O₂ molecules and N₂ molecules.", "Our list of phases has no other structure of this formula, so none was compared.", "In a crystal of molecules, the gap in r²SCAN+rVV10 was typically 35 to 45% narrower than by G₀W₀ in our tests."], "caution": "Some of these results are doubtful; see the notes after them.", "values": {"formation_energy_eV_per_atom": -0.288, "energy_above_hull_meV_per_atom": 165, "cohesive_energy_eV_per_atom": 5.2, "band_gap_eV": 2.8, "gap_is_direct": false, "least_direct_gap_eV": 2.82, "density_g_per_cm3": 1.54, "volume_Å3_per_atom": 8.84, "magnetic_order": "none", "covalent_groups_of_non_metals_per_formula_unit": {"C15H11NO3": 1, "H2O": 1}, "dimensions_of_bonding": 0, "is_polar": false, "nearest_neighbours_Å": {"H–O": 0.97, "H–N": 1.02, "C–H": 1.08, "C–O": 1.25, "C–N": 1.36, "C–C": 1.37}, "neighbours": {"C1, C2 and C10": "3 C at 1.37 to 1.48 Å", "C3 and C8": "1 O at 1.34 to 1.36 Å and 2 C at 1.37 to 1.45 Å", "C4, C5, C7, C9, C12, C13, C14 and C15": "1 H at 1.08 Å and 2 C at 1.38 to 1.41 Å (C–C–C 119 to 121°)", "C6": "1 O at 1.25 Å, 1 N at 1.36 Å and 1 C at 1.45 Å", "C11": "1 N at 1.38 Å and 2 C at 1.40 and 1.41 Å", "H1": "1 N at 1.02 Å, facing 1 O at 1.94 Å (N–H···O 168°)", "H2, H3, H5, H6, H7, H8, H9 and H11": "1 C at 1.08 Å", "H4": "1 O at 1.00 Å, facing 1 O at 1.67 Å (O–H···O 176°)", "H10 and H12": "1 O at 0.97 to 0.98 Å, facing 1 O at 1.84 to 1.92 Å (O–H···O 135 to 163°)", "H13": "1 O at 0.97 Å, facing 1 O at 2.16 Å (O–H···O 125°)", "O1 and O3": "1 H at 0.98 to 1.00 Å and 1 C at 1.34 to 1.36 Å", "O2": "1 C at 1.25 Å", "O4": "2 H at 0.97 Å (103° apart)", "N": "1 H at 1.02 Å and 2 C at 1.36 and 1.38 Å (C–N–C 124°)"}, "lowest_mixture_of_other_formulas": [{"formula": "C", "share_of_atoms": 0.439}, {"formula": "H2O", "space_group": "R-3", "share_of_atoms": 0.273, "formation_energy_eV_per_atom": -1.067, "structure_is_from": "the Materials Project"}, {"formula": "NH3·H2O", "space_group": "Pbca", "share_of_atoms": 0.212, "formation_energy_eV_per_atom": -0.675}, {"formula": "CH4", "space_group": "I-43m", "share_of_atoms": 0.076, "formation_energy_eV_per_atom": -0.258, "structure_is_from": "the Materials Project"}], "energy_above_that_mixture_meV_per_atom": 165}, "structure": {"cell": {"a": 6.394, "b": 9.963, "c": 10.247, "alpha": 110.79, "beta": 101.95, "gamma": 96.83}, "sites": [["C", "2i", 0.0339, 0.2335, 0.4841], ["C", "2i", -0.0022, 0.7421, 0.6523], ["C", "2i", 0.08, 0.21, 0.1163], ["C", "2i", 0.0706, 0.7082, 0.9153], ["C", "2i", 0.1185, 0.195, 0.249], ["C", "2i", 0.1229, 0.8683, 0.3619], ["C", "2i", 0.1492, 0.6605, 0.6844], ["C", "2i", 0.1396, 0.8407, 0.4927], ["C", "2i", 0.183, 0.6432, 0.8155], ["C", "2i", 0.2388, 0.2864, 0.5931], ["C", "2i", 0.255, 0.262, 0.7221], ["C", "2i", 0.4238, 0.3673, 0.5804], ["C", "2i", 0.3778, 0.5952, 0.1785], ["C", "2i", 0.4467, 0.321, 0.8358], ["C", "2i", 0.3876, 0.5736, 0.3072], ["H", "2i", 0.094, 0.1601, 0.8283], ["H", "2i", 0.1015, 0.6992, 1.0196], ["H", "2i", 0.2349, 0.1319, 0.2749], ["H", "2i", 0.2779, 0.0847, 0.0474], ["H", "2i", 0.2394, 0.6115, 0.6076], ["H", "2i", 0.3, 0.5793, 0.84], ["H", "2i", 0.2314, 0.5442, 0.0891], ["H", "2i", 0.2471, 0.5098, 0.3177], ["H", "2i", 0.4143, 0.3837, 0.4805], ["H", "2i", 0.4408, 0.9474, 0.5658], ["H", "2i", 0.4529, 0.3007, 0.9336], ["H", "2i", 0.365, -0.0519, 0.1761], ["H", "2i", 0.4379, 0.9506, 0.8247], ["O", "2i", 0.184, 0.1465, 0.0152], ["O", "2i", 0.2831, 0.9359, 0.3418], ["O", "2i", 0.3321, 0.8928, 0.5934], ["O", "2i", 0.4263, -0.0167, 0.1118], ["N", "2i", 0.0754, 0.1828, 0.737]], "relaxed_in": "r²SCAN+rVV10", "before_relaxation": {"source": "a measured one from the Crystallography Open Database", "space_group": "P-1", "cell": {"a": 6.984, "b": 10.063, "c": 10.336, "alpha": 109.2, "beta": 103.25, "gamma": 101.02}, "sites": [["C", "2i", 0.0135, 0.2286, 0.4749], ["C", "2i", 0.0143, 0.7429, 0.6603], ["C", "2i", 0.0521, 0.2209, 0.1145], ["C", "2i", 0.0709, 0.693, 0.9128], ["C", "2i", 0.0804, 0.1954, 0.2407], ["C", "2i", 0.1342, 0.8755, 0.3724], ["C", "2i", 0.1371, 0.6555, 0.6877], ["C", "2i", 0.1501, 0.8461, 0.503], ["C", "2i", 0.1646, 0.6315, 0.8142], ["C", "2i", 0.2129, 0.2814, 0.5837], ["C", "2i", 0.2294, 0.2561, 0.7115], ["C", "2i", 0.3911, 0.3613, 0.572], ["C", "2i", 0.4149, 0.6087, 0.1922], ["C", "2i", 0.4157, 0.3111, 0.8225], ["C", "2i", 0.4255, 0.5846, 0.3185], ["H", "2i", 0.0683, 0.1623, 0.8044], ["H", "2i", 0.0906, 0.6766, 0.9976], ["H", "2i", 0.1629, 0.137, 0.2587], ["H", "2i", 0.1917, 0.1007, 0.0327], ["H", "2i", 0.2004, 0.6133, 0.6213], ["H", "2i", 0.2471, 0.5732, 0.8328], ["H", "2i", 0.2913, 0.5699, 0.1171], ["H", "2i", 0.3088, 0.5321, 0.3285], ["H", "2i", 0.385, 0.378, 0.4881], ["H", "2i", 0.4195, 0.9438, 0.5749], ["H", "2i", 0.425, 0.2934, 0.9062], ["H", "2i", 0.4544, 0.0371, 0.1986], ["H", "2i", 0.4875, 0.9143, 0.8981], ["O", "2i", 0.1427, 0.1626, 0.014], ["O", "2i", 0.2844, 0.9453, 0.3533], ["O", "2i", 0.3381, 0.8986, 0.6026], ["O", "2i", 0.4098, 0.0303, 0.1111], ["N", "2i", 0.055, 0.1779, 0.7263]]}}, "measured": ["The calculation began from the structure of COD 2230990 (Tao and Wang, Acta Crystallographica E, 2011, doi:10.1107/S160053681102945X)."], "notes_on_the_results": {"notes": ["DFT reaches this structure both by itself and after a learned potential has taken the relaxation's first steps. No distortion of lower symmetry was looked for, except any that an order of spins or orbitals brings, so the crystal may be unstable against one.", "The crystal's relaxation moved far from the starting structure.", "Its volume ends 9% smaller and its cell's a ends 8% shorter than in the measured structure from which it began. The calculation leaves out thermal and zero-point expansion.", "The strongest bonds, judged by their lengths, form separate C₁₅H₁₁O₃N and H₂O groups, and the shortest contact between those is H–O at 1.67 Å. Between atoms other than H it is O–O at 2.63 Å.", "No moments survive from a start with parallel spins.", "The band gap is indirect, from the zone-boundary point k = (0, 0, 0.5) to Γ. The least direct gap lies at a point near k = (−0.06, 0.01, 0.46). Here k is in the reciprocal axes of the conventional cell."]}, "run_times": {"relaxation_and_ground_state": ["The learned potential PET-MAD, first guess at the structure, which DFT may not use (66 atoms): 68 s on 4 vCPUs (AMD EPYC).", "r²SCAN+rVV10 single point, 2 runs (66 atoms, 16 k-points, spin-polarised): 13 to 23 s each on 16 vCPUs.", "r²SCAN+rVV10 relaxation, 5 runs (66 atoms): from 9 s (16 k-points, 2 steps) to 29 s (12 k-points, 3 steps) on 16 vCPUs, summing to 1.8 min.", "r²SCAN+rVV10 single point with band energies, 3 runs (66 atoms, 16 k-points): from 11 s (bands at 15 k-points) to 22 s (bands at 84 k-points) on 16 vCPUs (AMD EPYC), summing to 45 s.", "Together these used 55 vCPU-minutes."]}}